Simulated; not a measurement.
{"formula": "Li2ZnGeO4", "space_group": "Pc", "property": "elastic stiffness", "method": {"name": "r²SCAN, from the stresses under strains of about 1% with the atoms relaxed, at 0 K", "program": "dft", "known_error": "In our tests of r²SCAN on semiconductors and insulators without moments, the bulk modulus was typically 6% from the measured one (167 crystals), and the shear modulus 4%, mostly too high (57)."}, "notes": ["The constants are the independent ones, in Voigt's notation, with x along a and y in the plane of a and b.", "The first three moduli are a polycrystal's, as Hill's means of Reuss's and Voigt's bounds, and they give the sound speeds and the Debye temperature. The hydrostatic bulk modulus is a single crystal's, in the limit of zero pressure. The minimum conductivity is Cahill's estimate of what vibrations alone would carry in the same solid fully disordered, at high temperature, and isn't the crystal's.", "An elastically stable crystal can still have unstable vibrations.", "The remaining notes are on the crystal's structure and ground state.", "The gap in r²SCAN is typically 20 to 30% too narrow, by our tests."], "values": {"bulk_modulus_GPa": 90.8, "shear_modulus_GPa": 45.3, "young_modulus_GPa": 117, "poisson_ratio": 0.29, "elastically_stable": true, "elastic_constants_GPa": {"C11": 158, "C12": 55.3, "C13": 53.2, "C22": 167, "C23": 69.3, "C33": 139, "C44": 46.5, "C55": 46.7, "C66": 39.7, "C15": -0.4, "C25": -0.8, "C35": 0.6, "C46": 1.0}, "density_g_per_cm3": 4.16, "hydrostatic_bulk_modulus_GPa": 90.4, "bulk_modulus_bounds_GPa": [90.4, 91.1], "shear_modulus_bounds_GPa": [45.0, 45.7], "universal_anisotropy_index": 0.08, "bulk_over_shear_modulus": 2.0, "young_moduli_along_x_y_z_GPa": [131, 126, 104], "linear_compressibilities_along_x_y_z_per_TPa": [3.88, 2.96, 4.22], "longitudinal_sound_speed_km_per_s": 6.03, "transverse_sound_speed_km_per_s": 3.3, "mean_sound_speed_km_per_s": 3.68, "debye_temperature_K": 496, "minimum_lattice_thermal_conductivity_W_per_m_K": 1.4}, "structure": {"cell": {"a": 5.028, "b": 5.421, "c": 8.069, "beta": 128.33}, "sites": [["Li", "2a", 0, 0.164, 0], ["Li", "2a", 0.2512, 0.3282, 0.7515], ["Zn", "2a", 0.7462, 0.3343, 0.2477], ["Ge", "2a", 0.4946, 0.1682, 0.5003], ["O", "2a", 0.1436, 0.1751, 0.4997], ["O", "2a", 0.3778, 0.3221, 0.2711], ["O", "2a", 0.6083, 0.1386, 0.0005], ["O", "2a", 0.8375, 0.3211, 0.7289]], "relaxed_in": "r²SCAN", "starting_structure": "a calculated one from the Materials Project"}, "ground_state": {"method": "r²SCAN", "program": "dft", "energy_above_hull_meV_per_atom": 0, "magnetic_order": "none"}, "run_times": {"this_property": ["r²SCAN relaxation in a fixed cell for the elastic constants, 9 runs (16 atoms, 120 k-points): from 20 s (2 steps) to 1.7 min (4 steps) on 4 vCPUs, summing to 7.5 min."]}}